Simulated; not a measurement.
{"formula": "CaLa2Ru6P6", "space_group": "Immm", "property": "orbital make-up of the electronic states", "method": {"name": "r²SCAN, with Löwdin's projections of the states", "program": "our DFT code", "known_error": "In our tests on 61 crystals, our DFT code and VASP agreed within 0.05 eV on a centre and 1 point on a share nine times in ten, but another choice of orbitals often changes a share by 10 to 60% of itself, and typically moves a centre by 0.1 eV, or by 0.3 for an early metal's d and 0.7 for a metal's p."}, "notes": ["Our DFT code projects the states on free atoms' orbitals, made orthogonal by Löwdin's method, and our own script averages over energy, so counts and shares are approximate.", "A shell's centre is the mean energy of the middle 80% of its filled states, over all its element's atoms, and its marks are the means around their 10% and 90% points. Its count includes its share of the bonds, so a formally empty shell has one too.", "Energies are from the Fermi level, and states are counted down to −12 eV, or −17 for La 5d and P 3p. A shell may have gaps between its marks, so its centre is a mean and needn't be a level. Weight in a distant band can pull a mark far out, and the centre too.", "Densities of states are of both spins, and are converged to about 5%, except beside narrow peaks and in dips. Those at the Fermi level are averaged over about 0.1 eV, so beside a steep edge they take in its tail.", "The rest of the states lies in shells that aren't named, such as most elements' outer s, or in no orbital, as between the atoms. Most metals' empty p shells aren't projected on, so their neighbours' counts and shares take in part of that weight.", "The empty d shell of Ca is projected on for the shares, and not for the counts.", "The d shells of Ca and La are wide enough to take in part of the neighbours' states, so their weight in the filled states and at the Fermi level can be too high.", "The f shell of La is empty in the free atom, so its count is mixed in from other states, and its weight in the filled states and at the Fermi level depends much on the projection."], "values": {"filled_shells": {"La 5d": {"electrons_per_atom": 2.1, "centre_eV": -3.13, "lower_mark_eV": null, "upper_mark_eV": -0.4}, "La 4f": {"electrons_per_atom": 0.2, "centre_eV": -1.94, "lower_mark_eV": -5.5, "upper_mark_eV": -0.2}, "Ru 4d": {"electrons_per_atom": 7.4, "centre_eV": -3.17, "lower_mark_eV": -6.0, "upper_mark_eV": -1.1}, "P 3p": {"electrons_per_atom": 3.4, "centre_eV": -4.84, "lower_mark_eV": -6.5, "upper_mark_eV": -2.0}}, "states_at_the_fermi_level_per_eV_per_atom": 0.42, "mean_states_per_eV_per_atom_in_ranges_from_the_fermi_level": {"−1.5 to 0 eV": 0.57, "−0.3 to 0 eV": 0.42, "0 to 0.3 eV": 0.42, "0 to 1.5 eV": 0.61}, "shares_at_the_fermi_level_percent": {"Ru 4d": 37, "La 5d": 22, "P 3p": 19, "Ca 3d": 5, "La 4f": 4, "the rest": 13}, "states_at_the_fermi_level_per_eV_per_atom_of_its_element": {"Ca 3d": 0.31, "La 5d": 0.69, "La 4f": 0.12, "Ru 4d": 0.38, "P 3p": 0.2}}, "structure": {"cell": {"a": 4.032, "b": 10.736, "c": 12.08}, "sites": [["Ca", "2a", 0, 0, 0], ["La", "4i", 0, 0, 0.3347], ["Ru", "4h", 0, 0.2599, 0.5], ["Ru", "8l", 0, 0.2442, 0.1667], ["P", "4g", 0, 0.3482, 0], ["P", "8l", 0, 0.3602, 0.3291]], "relaxed_in": "r²SCAN", "starting_structure": "a calculated one, made by putting other elements into a structure from the Materials Project or the Crystallography Open Database and relaxing it with the learned potential PET-OMat"}, "ground_state": {"method": "r²SCAN", "program": "our DFT code", "energy_above_hull_meV_per_atom": 2, "magnetic_order": "none"}, "notes_on_the_results": {"notes": ["Part of La 5d lies far down, among the s bands, which pull its lower mark down to −9.0 eV, so that isn't given as a value.", "Within 1.5 eV of the Fermi level the density of states, per eV and atom and averaged over about 0.1 eV, is highest (1.32) at +1.45 eV. Within 1.5 eV of the Fermi level it is lowest (0.35) at +0.35 eV."]}, "run_times": {"this_property": ["Our DFT code, r²SCAN single point with density of states, 2 runs (15 atoms, 10×10×10 k-mesh, 17×17×17 k-mesh for the density of states): 2.0 to 2.5 min each on 16 vCPUs (AMD EPYC).", "Of these, the runs added for the analysis of the shells (methods run: r²SCAN) used 32 vCPU-minutes.", "Of these, the runs added for the analysis of the Fermi level (methods run: r²SCAN) used 40 vCPU-minutes.", "A calculation may also rest on runs that weren't added for it."]}}